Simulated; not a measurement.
{"formula": "Mn2Pd3", "space_group": "I4/mmm", "property": "optical response and colour of a metal", "method": {"name": "r²SCAN", "program": "our DFT code", "known_error": "In our tests on 21 metals, its reflectance near 633 nm missed the measured one by 4 percentage points in the median, but by 19 to 28 in copper, TiN and AuAl₂, and in an earlier test by 38 in VN."}, "notes": ["The spectrum is that of independent particles, without local fields or spin–orbit coupling. The free electrons' damping isn't calculated, but taken as 0.1 eV. The transitions between bands are smeared by 0.1 eV, and their lifetimes, which would smooth peaks and dips, are left out.", "A reflectance is a flat surface's at normal incidence, and the colour is that of its mirror reflection in daylight. They and ε are means over polarisations. The film is free-standing and has that mean ε, and the sunlight is AM1.5G. The sphere is far smaller than the wavelength, and a value for a range is a mean over photon energy.", "These are the figures of the magnetic order that is given, and can change much with that order. The plasma energy and colour can be far off if the moments are false.", "The lowest plasmon is taken as the first energy at which ε₁ rises through zero with an ε₂ under 2, or under 5 if that zero is sharp. The strongest peak of energy loss can lie far higher. Over 8 eV ε₁ often grazes zero, so the plasmon can be many eV wide, and another zero could have counted. Its energy hasn't been tested against measurement.", "The remaining notes are on the crystal's structure and ground state.", "r²SCAN can give a metal moments that are too large, or that the real one lacks, and can choose the wrong order.", "r²SCAN's large moments on Mn made several metals' volumes over 5% too large in our tests."], "values": {"unscreened_plasma_energy_of_free_electrons_eV": 4.0, "polarisation_of_plasmon_and_onset": "across c", "lowest_plasmon_eV": 8.65, "interband_onset_eV": null, "reflectance_percent": {"450 nm": 62, "550 nm": 62, "633 nm": 60, "650 nm": 59}, "permittivity_at_633_nm": {"ε1": 2.5, "ε2": 31}, "interband_ε2": {"0.5 eV": 26, "0.75 eV": 31, "1 eV": 26, "1.25 eV": 34, "1.5 eV": 35, "2 eV": 31, "3 eV": 15, "5 eV": 5.3}, "colour_CIELAB": {"L*": 83, "a*": -1, "b*": 0, "C*": 1}, "sunlight_absorbed_by_an_opaque_piece_percent": 40, "daylight_through_a_10_nm_film_percent": 15, "width_of_hyperbolic_range_eV": null, "absorption_of_a_small_sphere_in_water_um2_per_um3": {"400 to 700 nm": 12, "700 to 1350 nm": 3.7}, "mean_interband_ε2_from_800_to_2500_nm": 31}, "structure": {"cell": {"a": 2.85, "c": 18.179}, "sites": [["Mn", "4e", 0, 0, 0.3997], ["Pd", "2a", 0, 0, 0], ["Pd", "4e", 0, 0, 0.1953]], "relaxed_in": "r²SCAN", "starting_structure": "a calculated one from the Alexandria database"}, "ground_state": {"method": "r²SCAN", "program": "our DFT code", "energy_above_hull_meV_per_atom": 18, "magnetic_order": "antiferromagnetic"}, "repeats": [{"of": "a metal's optical spectrum", "report": ["Where the record gives no value, any figure that this repeat has for it isn't a value either.", "Optical spectrum by independent particles, in VASP with r²SCAN, on the structure that r²SCAN relaxed in our DFT code, without local fields or spin–orbit coupling. It takes from our DFT code what the highest bands add to ε₁. The free electrons' damping isn't calculated, but taken as 0.1 eV. VASP smears the transitions by 0.25 eV, against 0.1 in our DFT code, so more of the lowest ones' absorption can show at 0.5 eV.", "The free electrons' plasma energy is 3.90 eV (4.1 across c and 3.4 along c). The plasmon is given for light polarised across c, where the crystal conducts best. That polarisation's ε₁ first rises through zero at 0.78 eV, but with an ε₂ of 35 that is too damped to count as a plasmon. The lowest zero that is sharp, or has little loss, is the plasmon at 8.60 eV.", "The transitions between bands give a mean ε₂ of 37 at 0.5 eV, 31 at 1 eV, 30 at 2 eV, 16 at 3 eV and 5.4 at 5 eV. For light polarised across c, their ε₂ is already over 1 at 0.3 eV, the lowest energy that is looked at, so no onset is given. A clear window, in which it stays under 1 just above the plasmon, is looked for only where the plasmon lies under 5 eV.", "At 633 nm (1.96 eV) the mean ε is 2.5 + 30i, which carries no surface plasmon at this wavelength, so that the quality −ε₁/ε₂ counts as 0, and a flat surface reflects 59%, as a mean over polarisations. By axis, ε is −0.05 + 30i across c and 7.7 + 31i along c. By axis it reflects 60% across c and 58% along c, a contrast of 3 points by the unrounded values.", "It reflects 61% at 450 nm, 61% at 550 nm and 59% at 650 nm. In daylight that is a lightness L* of 82, with a* = −1 (red is positive and green negative) and b* = 0 (yellow is positive and blue negative), for a chroma of 1.", "An opaque piece absorbs 40% of sunlight (AM1.5G), and a free film 10 nm thick, with its ε averaged over directions, would pass 15% of daylight.", "A sphere of it in water, far smaller than the wavelength, has a cross-section for absorption, in μm² for each μm³, of 12 from 400 to 700 nm and 3.8 from 700 to 1350 nm, as means over photon energy. It has no strong, clear peak between 0.5 and 5 eV, but rises to 98 by 5 eV. The sphere's plasmon needs ε₁ near −3.5 and a small ε₂.", "From 800 to 2500 nm the transitions between bands give a mean ε₂ of 32. Within that range their ε₂ is 37 at 0.5 eV, 32 at 0.75 eV, 31 at 1 eV, 32 at 1.25 eV and 33 at 1.5 eV.", "From 1.89 eV to 2.36 eV, ε₁ is negative for one polarisation and positive for another, and that is the widest of several such stretches. But to count as hyperbolic it has to be larger in size than ε₂ in both, and no such range is 0.05 eV wide. Within that stretch it comes nearest at 2.13 eV, where ε is −3.5 + 28i across c and 5.7 + 32i along c.", "These values are from the mean of the spectra on several k-meshes, whose plasma energies are 3.9, 3.9 and 4.0 eV.", "The order of its spins splits polarisations that the printed crystal makes alike, so we don't rely on its contrast or hyperbolic range."]}], "notes_on_the_results": {"notes": ["The free electrons' plasma energy is 4.00 eV (4.2 across c and 3.6 along c). The plasmon is given for light polarised across c, where the crystal conducts best. That polarisation's ε₁ first rises through zero at 0.82 eV, but with an ε₂ of 31 that is too damped to count as a plasmon. The lowest zero that is sharp, or has little loss, is the plasmon at 8.65 eV.", "Up to 8 eV, the mean ε₂ of the transitions between bands has a local peak of 37 at 1.4 eV. For light polarised across c, the ε₂ of the transitions between bands is already over 1 at 0.3 eV, the lowest energy that is looked at, so no onset is given. A clear window, in which it stays under 1 just above the plasmon, is looked for only where the plasmon lies under 5 eV.", "At 633 nm, by axis, ε is −0.36 + 32i across c and 8.3 + 30i along c. Depending on the polarisation, it reflects 61% across c and 57% along c, a contrast of 5 points by the unrounded values.", "The absorption of a small sphere of it in water has no strong, clear peak between 0.5 and 5 eV, but rises to 99 μm² per μm³ by 5 eV. The sphere's plasmon needs ε₁ near −3.5 and a small ε₂.", "From 1.92 eV to 2.35 eV, ε₁ is negative for one polarisation and positive for another, and that is the widest of several such stretches. But to count as hyperbolic it has to be larger in size than ε₂ in both, and no such range is 0.05 eV wide. Within that stretch it comes nearest at 2.10 eV, where ε is −4.7 + 29i across c and 8.6 + 32i along c.", "The order of its spins splits polarisations that the structure makes alike, so its contrast between polarisations and any hyperbolic range may owe something to that order, and aren't given as values."]}, "run_times": {"this_property": ["Our DFT code, r²SCAN single point with independent-particle optics (10 atoms, 576 k-points, 96 empty bands, spin-polarised): 94 min on 4 vCPUs (Intel Xeon 6975P-C)."]}}